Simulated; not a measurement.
{"formula": "PdAg2Au3", "space_group": "P2_1/m", "property": "optical response and colour of a metal", "method": {"name": "r²SCAN", "program": "dft", "known_error": "In our tests on 21 metals, its reflectance near 633 nm missed the measured one by 4 percentage points in the median, but by 19 to 28 in copper, TiN and AuAl₂, and in an earlier test by 38 in VN."}, "notes": ["The spectrum is that of independent particles, without local fields or spin–orbit coupling. The free electrons' damping isn't calculated, but taken as 0.1 eV. The transitions between bands are smeared by 0.1 eV, and their lifetimes, which would smooth peaks and dips, are left out.", "A reflectance is a flat surface's at normal incidence, and the colour is that of its mirror reflection in daylight. They and ε are means over polarisations. The film is free-standing and has that mean ε, and the sunlight is AM1.5G. The sphere is far smaller than the wavelength, and a value for a range is a mean over photon energy.", "r²SCAN puts the filled d bands of Ag and Au too high, so any transitions from them begin too low, in a true metal by some tenths of an eV.", "The lowest plasmon is taken as the first energy at which ε₁ rises through zero with an ε₂ under 2, or under 5 if that zero is sharp."], "values": {"unscreened_plasma_energy_of_free_electrons_eV": 6.58, "least_unscreened_plasma_energy_over_polarisations_eV": 6.02, "polarisation_of_plasmon_and_onset": "in the direction in which the crystal conducts best", "lowest_plasmon_eV": null, "interband_onset_eV": null, "reflectance_percent": {"450 nm": 51, "550 nm": 59, "633 nm": 65, "650 nm": 66}, "permittivity_at_633_nm": {"ε1": -9.1, "ε2": 11}, "interband_ε2": {"0.5 eV": 64, "0.75 eV": 31, "1 eV": 18, "1.25 eV": 11, "1.5 eV": 10, "2 eV": 10, "3 eV": 8.1, "5 eV": 4.6}, "plasmonic_quality_−ε1/ε2_at_633_nm": 0.82, "colour_CIELAB": {"L*": 82, "a*": 1, "b*": 9, "C*": 9}, "sunlight_absorbed_by_an_opaque_piece_percent": 28, "daylight_through_a_10_nm_film_percent": 37, "width_of_hyperbolic_range_eV": 0.0, "absorption_of_a_small_sphere_in_water_um2_per_um3": {"400 to 700 nm": 26, "700 to 1350 nm": 4.0}, "mean_interband_ε2_from_800_to_2500_nm": 22}, "structure": {"cell": {"a": 5.792, "b": 4.05, "c": 8.663, "beta": 90.49}, "sites": [["Pd", "2e", 0.1235, 0.25, 0.2494], ["Ag", "2e", 0.1235, 0.25, 0.5825], ["Ag", "2e", 0.6271, 0.25, 0.9161], ["Au", "2e", 0.1219, 0.25, 0.9153], ["Au", "2e", 0.6247, 0.25, 0.2496], ["Au", "2e", 0.6293, 0.25, 0.586]], "relaxed_in": "r²SCAN", "starting_structure": "a calculated one from the Alexandria database"}, "ground_state": {"method": "r²SCAN", "program": "dft", "energy_above_hull_meV_per_atom": 1, "magnetic_order": "none"}, "notes_on_the_results": {"notes": ["The free electrons' plasma energy is 6.58 eV (7.1 at 11° from c, 6.6 along b and 6.0 at 12° from a). The plasmon is given for light polarised in the direction in which the crystal conducts best. That polarisation's ε₁ first rises through zero at 5.97 eV, but with an ε₂ of 3.8 that is too damped to count as a plasmon. With such a loss a zero counts only if its width is under a fifth of its energy, and this one's width is more than that energy. That polarisation has no plasmon up to 24 eV.", "For light polarised in the direction in which the crystal conducts best, the ε₂ of the transitions between bands is already over 1 at 0.3 eV, the lowest energy that is looked at, so no onset is given.", "At 633 nm, depending on the polarisation, the reflectance runs from 63 to 68%, a contrast of 5 points.", "The absorption of a small sphere of it in water has no strong, clear peak between 0.5 and 5 eV, but rises to 87 μm² per μm³ by 5 eV. The sphere's plasmon needs ε₁ near −3.5 and a small ε₂.", "From 5.78 eV to 6.29 eV, ε₁ is negative for one polarisation and positive for another. But to count as hyperbolic it has to be larger in size than ε₂ in both, and no such range is 0.05 eV wide. Within that stretch it comes nearest at 6.06 eV, where ε is −0.09 + 3.7i at 25° from a and 0.09 + 3.9i at 25° from c."]}, "run_times": {"this_property": ["r²SCAN single point with independent-particle optics (12 atoms, 288 k-points, 72-point k-mesh for the optics, 187 bands, k·p interpolation between the k-points): 50 s on 16 vCPUs (AMD EPYC)."]}}